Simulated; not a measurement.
{"formula": "Ag3BiS3", "space_group": "R3c", "property": "refractive index and optical absorption", "method": {"name": "r²SCAN with spin–orbit coupling, by independent particles, with the shift that would give HSE06's gap without the coupling, and without excitons, local fields or phonons", "program": "dft", "known_error": "In our tests it missed 15 measured gaps of compounds of Tl, Pb or Bi by 0.4 eV on average, mostly too low, and eight refractive indices were 4% too high."}, "notes": ["Each transition is smeared by 0.1 eV, which limits how well an onset is placed.", "The remaining notes are on the crystal's structure and ground state.", "r²SCAN puts Cu's and Ag's filled d levels too high, so such a compound's gap is typically 0.6 to 1.1 eV too narrow, and can close.", "With spin–orbit coupling a gap in r²SCAN is usually too narrow, so it needn't be nearer the real one than the gap without."], "caution": "Some of these results are doubtful; see the notes after them.", "values": {"refractive_index_at_long_wavelengths": 2.92, "electronic_permittivity": 8.5, "refractive_index_at_589_nm": 3.5, "refractive_index_at_589_nm_by_polarisation": {"across c": 3.59, "along c": 3.31}, "birefringence_at_long_wavelengths": 0.122, "birefringence_at_589_nm": 0.283, "abbe_number": null, "onset_of_direct_absorption_at_1_per_μm_eV": 1.99, "onset_above_band_gap_eV": 0.72, "onset_of_direct_absorption_at_10_per_μm_eV": 2.42, "direct_absorption_at_589_nm_per_μm": 1.9, "efficiency_of_an_ideal_solar_cell_0.5_μm_thick_by_direct_absorption_percent": 14.1}, "structure": {"cell": {"a": 11.272, "c": 8.706}, "sites": [["Ag", "18b", 0.0329, 0.4004, 0], ["Bi", "6a", 0, 0, 0.1533], ["S", "18b", 0.2253, 0.1202, 0.4959]], "relaxed_in": "r²SCAN", "starting_structure": "a calculated one, made by putting other elements into a structure from the Materials Project or the Crystallography Open Database and relaxing it with the learned potential PET-OMat"}, "ground_state": {"method": "r²SCAN", "program": "dft", "energy_above_hull_meV_per_atom": 16, "magnetic_order": "none"}, "notes_on_the_results": {"notes": ["Every transition is moved up by 0.53 eV, which without the coupling would make the least direct gap 2.19 eV, as in HSE06. The coupling narrows r²SCAN's least direct gap by 0.54 eV, to 1.12 eV, which the shift makes 1.66 eV. It narrows r²SCAN's band gap by 0.33 eV, and the same change turns the 1.60 eV in HSE06 into 1.27 eV.", "Direct absorption that is under 1 per μm, but can still matter in a thick piece, begins at the least direct gap of 1.66 eV. The absorption at 589 nm is rough: near that height above the edge, a sum on this k-mesh without the coupling is up to 50% off the converged absorption. The absorption that is given below without the coupling is the converged one.", "Some polarisation reaches 1 per μm at 1.97 eV, and at 2.08 eV all of them do, a spread of 0.11 eV. By axis, it is first reached at 1.97 eV across c and 2.08 eV along c.", "Up to 9 eV, the mean ε₂, smoothed by 0.1 eV, has peaks of 9.8 at 2.9 eV, 9.4 at 3.9 eV and 7.3 at 6.4 eV.", "Light of 589 nm lies above the direct gap, so the index there is the real part of a complex one, which we haven't tested and which can change fast with the wavelength. The mean index rises by 0.6383 from 656 to 486 nm, for an Abbe number of 3.9, which doesn't count, since the crystal absorbs at or near those wavelengths.", "Sunlight (AM1.5G) offers 36.7 mA/cm² above the band gap of 1.27 eV, of which a film 500 nm thick on a mirror, with no reflection at its front, absorbs 16.1 by direct transitions. With only the radiative loss of a perfect absorber with that gap, a film's efficiency would be 14.1%. With so indirect a gap a real film also absorbs with a phonon's help, as silicon does, and could be far more efficient.", "Without the coupling, by the same functional and shift, absorption would reach 1 per μm at 2.37 eV, which is 0.77 eV above its band gap of 1.60 eV; the spread between polarisations would be 0.27 eV; the index at 589 nm would be 3.26; a film's efficiency would be 10.1%.", "The remaining notes are on the crystal's structure and ground state.", "The crystal's relaxation moved far from the starting structure.", "Another structure of this formula, one built by analogy with a form of Ag₃SbS₃, in space group P2_1/c, lies 11 meV per atom below the crystal."]}, "run_times": {"this_property": ["r²SCAN single point (14 atoms, 28 k-points): 11 s on 4 vCPUs (AMD EPYC).", "HSE06 single point with band energies (14 atoms, 54 k-points, bands at 4 k-points): 64 s on 16 vCPUs (AMD EPYC).", "r²SCAN+SOC single point with band energies (14 atoms, 28 k-points, with a search for the band edges over many further k-points): 21 s on 16 vCPUs (AMD EPYC).", "r²SCAN+SOC single point with independent-particle optics (14 atoms, 100 k-points, 2,700-point k-mesh for the optics, 300 bands): 12 min on 16 vCPUs (AMD EPYC).", "r²SCAN single point with independent-particle optics (14 atoms, 100 k-points, 2,700-point k-mesh for the optics, 150 bands): 2.3 min on 16 vCPUs (AMD EPYC).", "r²SCAN single point with independent-particle optics (14 atoms, 4×4×4 k-mesh, 150 bands, k·p interpolation between the k-points): 65 s on 4 vCPUs (AMD EPYC).", "Together these used 4.2 vCPU-hours."]}}